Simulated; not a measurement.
{"molecule": "HfCl3I", "what": "The cross section and rate for the ionisation of trichloroiodohafnium by electrons, with its polarisability, in the gas", "formula": "Cl3HfI", "about": "Each species is calculated as one molecule in vacuum, in its lowest form found. Molecules are chosen to fill series, and some have never been made.", "series": ["The ions of MCl3I, in the gas", "The ions of HfCl3X, in the gas", "The ions of HfClₙI, in the gas", "The ions of HfCl₄₋ₙIₙ, in the gas"], "method": {"structure": "The lowest form found of the neutral, a singlet, from starts that the learned potential OrbMol-v2 proposed. It was relaxed in ωB97X-D3(BJ), in PySCF.", "cross_section": "The binary-encounter-Bethe (BEB) model of Kim and Rudd (Phys. Rev. A 50, 3954), a formula with no fitted constant, on the binding and kinetic energies of Hartree–Fock orbitals from PySCF 2.15.1. Those are in def2-TZVP. The level with the largest share (93%) of the orbital that ωB97X-D3(BJ)'s ion lacks is moved to ωB97M-V's vertical ionisation energy, as is any that lies above that, and the others keep Hartree–Fock's energies, which are often too deep. The rates depend strongly on those levels, so they're rougher than the peak. It's the total over all the ions that a collision gives, but leaves out excitation followed by autoionisation. Orbitals of like energies are listed together. Atoms beyond Ne have that basis uncontracted, and SBKJC core potentials, after Huo and Kim (Chem. Phys. Lett. 319, 576). Ionisation from those cores is left out.", "on_G₀W₀'s_levels": "The same sum, on ωB97X-D3(BJ)'s orbitals in that basis, with their binding energies from PySCF's G₀W₀ (density-fitted, by analytic continuation), and with no level moved. Each estimates a band of the photoelectron spectrum, without spin–orbit coupling, though beyond about 20 eV a real band often breaks up into satellites. Levels that DFT puts deeper than 40 eV only keep DFT's energies, and are marked so. A level's make-up is Löwdin's, in the free atoms' orbitals.", "dipole_and_polarisability": "ωB97M-V without its VV10 term, in PySCF, with all electrons in x2c-TZVPPall and diffuse functions. The polarisability is the electronic part alone, from the dipole in small static fields."}, "checks_against_measurements": ["On 1 measured peak cross section of a transition metal's compound, BEB on Hartree–Fock's levels is off by 0.30 Å² (2.0%), but that is too few to judge. BEB on G₀W₀'s levels is off by 9.7%.", "The rates, and the cross sections away from the peak, aren't checked.", "On 23 measured first photoelectron bands of transition metals' compounds (mostly closed shells), G₀W₀ is off by a mean of 0.25 eV (2.6%) and at most 0.7 eV, which passes the limit of 5% that was set beforehand. Their deeper levels aren't checked.", "On 16 measured polarisabilities (of hydrides, halides, three metallocenes and OsO4), ωB97M-V is off by a mean of 0.31 Å³ (3.6%), which passes the limit of 6% that was set beforehand, as do its trends. It had no case like this one, so this counts as unchecked."], "vertical_ionisation_energy_eV": {"ωB97M-V": 10.18, "PBE0-D3(BJ)": 10.12, "r²SCAN-D4": 10.01, "B2GP-PLYP-D3(BJ)": 10.2, "CCSD(T)": 10.26}, "Hartree–Fock_orbitals_[binding_eV,kinetic_eV,electrons]": [[11.0, 13.8, 4, "moved to the ionisation energy"], [12.4, 17.2, 2], [12.9, 23.7, 2], [13.4, 22.3, 4], [13.9, 21.7, 6], [14.6, 26.2, 4], [15.2, 23.2, 2], [24.7, 11.0, 2], [29.8, 15.8, 6], [47.6, 43.1, 6], [84.3, 33.2, 2]], "BEB_cross_section_Å²": {"12 eV": 0.706, "15 eV": 2.74, "20 eV": 7.37, "30 eV": 12.9, "50 eV": 16.8, "70 eV": 17.3, "100 eV": 16.4, "200 eV": 12.5, "500 eV": 7.15, "1000 eV": 4.28}, "its_peak": {"eV": 66, "Å²": 17.3}, "BEB_rate_coefficient_for_Maxwellian_electrons_m³_per_s": {"kT = 2 eV": {"value": 4.3e-16, "with_the_methods'_highest_and_lowest_ionisation_energies": [4.2e-16, 4.7e-16]}, "kT = 3 eV": {"value": 3.8e-15, "with_the_methods'_highest_and_lowest_ionisation_energies": [3.7e-15, 4e-15]}, "kT = 5 eV": {"value": 2.5e-14, "with_the_methods'_highest_and_lowest_ionisation_energies": [2.5e-14, 2.6e-14]}, "kT = 10 eV": {"value": 1.3e-13, "with_the_methods'_highest_and_lowest_ionisation_energies": [1.3e-13, 1.3e-13]}}, "on_G₀W₀'s_levels": {"G₀W₀_levels_[binding_eV,kinetic_eV,electrons,make-up]": [[10.5, 14.6, 4, "85% I 5p"], [11.7, 17.8, 2, "77% I 5p"], [12.1, 24.1, 2, "100% Cl 3p"], [12.5, 22.3, 4, "90% Cl 3p"], [13.0, 22.0, 6, "83% Cl 3p"], [13.5, 26.4, 4, "81% Cl 3p"], [14.2, 23.1, 2, "81% Cl 3p"], [21.3, 11.2, 2, "90% I 5s"], [25.0, 15.9, 6, "89% Cl 3s"], [43.2, 43.1, 6, "98% Hf 5p", "DFT's"], [75.5, 33.6, 2, "98% Hf 5s", "DFT's"]], "BEB_cross_section_Å²": {"12 eV": 0.54, "15 eV": 3.41, "20 eV": 8.44, "30 eV": 14.5, "50 eV": 18.7, "70 eV": 19.1, "100 eV": 18.0, "200 eV": 13.7, "500 eV": 7.74, "1000 eV": 4.63}, "its_peak": {"eV": 64, "Å²": 19.1}, "BEB_rate_coefficient_for_Maxwellian_electrons_m³_per_s": {"kT = 2 eV": 4.6e-16, "kT = 3 eV": 4.2e-15, "kT = 5 eV": 2.9e-14, "kT = 10 eV": 1.5e-13}, "agreement": "Its first level, at 10.54 eV, is 1% above ωB97M-V's vertical ionisation energy without its spin–orbit shift. Its peak is 11% above that on Hartree–Fock's levels, and its rate at kT = 3 eV is 12% above theirs."}, "in_ωB97M-V": {"dipole_moment_D": 0.35, "mean_polarisability_Å³": 17.0}, "atoms_in_ωB97X-D3(BJ)_Å": "Hf 0.000 0.000 0.000; Cl 1.685 -1.248 -0.974; Cl 0.690 2.198 0.194; Cl -0.468 -0.847 2.100; I -2.174 -0.112 -1.508", "run_times": ["ωB97X-D3(BJ) relaxations of a neutral species, with its vibrations, and its single points in four functionals and with spin–orbit coupling, and its ions at that structure, its Hartree–Fock orbitals and its dipole in small fields, in PySCF (5 atoms): 558 s on 8 vCPUs (Intel Xeon).", "ωB97X-D3(BJ) single points of a neutral and its cation, with the neutral's Hartree–Fock orbitals and G0W0 levels, in PySCF (5 atoms): 71 s on 8 vCPUs (Intel Xeon)."]}